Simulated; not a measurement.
{"formula": "V2GaSn2", "space_group": "Cmce", "property": "Bader charges", "method": {"name": "r²SCAN, with Bader's analysis of the density", "program": "our DFT code", "known_error": "In our tests on over 100 crystals, our DFT code's and VASP's mean charges of an element differed by 0.01 e in the median, and by about 0.3 e at most, in perchlorates, where our DFT code's match a calculation with all the electrons."}, "notes": ["Sites are numbered by element in the order of the structure's list, and are given only where an element's atoms differ by 0.05 e or more.", "A Bader charge is not an oxidation state: in a salt it's usually smaller, and in an alloy it also counts how the atoms share the space.", "Our own script averages the atoms' charges, and gives any maximum of the density on a bond between two like atoms of a non-metal or metalloid to those atoms.", "Electrons between the atoms, as in an electride, count as an atom's unless the density has a maximum there.", "The values leave out spin–orbit coupling.", "The remaining notes are on the crystal's structure and ground state.", "r²SCAN puts grey tin, the reference for Sn, about 0.1 eV per atom too far below white tin, the metal (against the real difference in Mehl et al., arXiv:2010.07168). So a metal's formation energy can be about 0.1 eV too high for each Sn atom, as our fit to measured intermetallics also finds, with a wide scatter. That changes its energy above the hull only where elemental Sn is a competing phase."], "caution": "The crystal's structure or ground state is in some doubt; see the notes after the results.", "values": {"mean_charges_e": {"V": 0.61, "Ga": -0.41, "Sn": -0.41}, "charges_of_unlike_sites_e": {"V1": 0.57, "V2": 0.65}, "mean_basin_volumes_Å3": {"V": 12.4, "Ga": 17.0, "Sn": 23.6}}, "structure": {"cell": {"a": 5.613, "b": 18.791, "c": 6.761}, "sites": [["V", "8e", 0.25, 0.1586, 0.25], ["V", "8f", 0, 0.0747, 0.5249], ["Ga", "8e", 0.25, 0.0158, 0.25], ["Sn", "8f", 0, 0.1102, 0.9224], ["Sn", "8f", 0, 0.2221, 0.5746]], "relaxed_in": "r²SCAN", "starting_structure": "a measured one from the Crystallography Open Database"}, "ground_state": {"method": "r²SCAN", "program": "our DFT code", "energy_above_hull_meV_per_atom": 31, "magnetic_order": "antiferromagnetic"}, "notes_on_the_results": {"notes": ["The remaining notes are on the crystal's structure and ground state.", "Only some starts reach its moments, and DFT often gives such a metal moments that the real one lacks, so this one's may not be real."]}, "run_times": {"this_property": ["Our DFT code, r²SCAN single point with Bader charges (20 atoms, 270 k-points, spin-polarised): 3.7 min on 16 vCPUs (AMD EPYC)."]}}